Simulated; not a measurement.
{"material": "amorphous SiO₂/largely crystalline HfO₂ with an oxide layer of 50% Ga and 50% Y", "family": "dipole layers between amorphous silica and largely crystalline hafnia", "design": {"dopant": "Ga", "codopant": "Y", "share": 50}, "added_cations_1e14_per_cm2": {"Ga": 3.63, "Y": 3.63}, "method": "Learned potentials made this structure. NEP89 quenched the two films, and PET-MAD relaxed them, and then, with every mass set to 25 u, melted the middle of the stack at 5000 K, held it at 3200 K for 4.5 ps, cooled it to 1400 K in 9 ps and then to 100 K, and relaxed it. r²SCAN at 500 eV (PAW, Γ point, dipole correction) then relaxed it for up to 12 steps, towards 0.12 eV/Å. Atoms tagged 0 stayed where the potentials put them, and those tagged 2 moved as one body. The undoped stacks' and crystalline oxides' values were calculated beforehand in the DFT code, with the same PAW files. A threshold shift is the vacuum step of a blank, which is the same stack with a layer of HfO₂, less this stack's.", "check_against_measurements": "This method missed its check: for six elements, differences between mean shifts were 0.32 V off, where 0.25 was allowed and predicting no change gives 0.44. That supports a large change's direction, and not its size. The other quantities are unchecked. No measured shift was compared for Ga. Measured with Y alone, in other stacks: −0.14 V for 0.1 nm of its oxide, and −0.22 V for 0.7 nm (Zheng et al., IEEE Transactions on Electron Devices, 2022).", "limits": "There is no silicon channel, gate metal or fixed charge, and the layer was put at the interface by hand. The potentials have no explicit long-range electrostatics. PET-MAD's energies favour large dipoles more than r²SCAN's do, so it probably exaggerates differences between layers. The slab's free faces can set its gap. The melt's height is fixed by an assumed volume for each oxide, which the added thickness mostly repeats.", "note": "This is one small glass. Its step scatters from glass to glass by 0.6 to 1.2 V, depending on the layer, so only the mean of many is a prediction. A state's shares are as the DFT code divides it among the atoms, and another division would give other shares.", "zero_of_the_shifts": "The blank only adds HfO₂ to HfO₂, which should shift nothing, yet its vacuum step lies 0.26 ± 0.05 V from that of the stack with no layer, for an unknown cause. So the zero of these shifts is unsure by about that much, and those from the blank were mostly more negative than the measured ones. This layer's mean shift is negative from the blank and positive from the stack with no layer, so the calculation doesn't show which way it moves a threshold.", "threshold_shift_of_all_cells_V": {"mean": -0.249, "standard_error": 0.071, "cells": 126, "mean_from_the_stack_with_no_layer": 0.009}, "r2SCAN": {"vacuum_step_hafnia_less_silica_eV": -1.916, "slab_gap_eV": 3.754, "highest_filled_state_shares": {"Si": 0.03, "O": 0.95, "Hf": 0.0, "Y": 0.01, "Ga": 0.01}, "lowest_empty_state_shares": {"Si": 0.0, "O": 0.4, "Hf": 0.59, "Y": 0.0, "Ga": 0.01}, "threshold_shift_V": 0.29, "largest_force_left_eV_per_angstrom": 0.096, "dopants": {"Ga": {"effective_coordination_number": 3.97, "oxygen_bond_angstrom": 1.874, "share_of_its_oxygens_on_Si": 0.5, "share_of_its_oxygens_on_Hf": 0.56}, "Y": {"effective_coordination_number": 5.42, "oxygen_bond_angstrom": 2.263, "share_of_its_oxygens_on_Si": 0.43, "share_of_its_oxygens_on_Hf": 0.7}}, "Si_O_Si_bridges": 37, "oxygens_on_one_Si": 22, "O_O_bonds": 0}, "structure_from_the_learned_potentials": {"cell_angstrom": [10.5, 10.5, 29.0], "elements": "Si Si O O Si O O Si O Si Si Si O O O O Si Si O O O O Si O O O O O Si O Si O O O O O Si O Si O Si O O O O O O O O O Si O Si Si Si Si O Si O O O O O Si Si O O O O O O Si O O O O O O Hf O O O O O Hf O O Hf O Hf O O Hf O O O Hf Hf O Hf Hf O O Hf O O O O Hf Hf O Hf Hf Hf O O O O Hf O O O O O O O Hf O Hf Hf O O Hf O O O O Hf Hf Hf O Hf O O O O Y O O O O O Y O O O O Ga Ga O Y Ga Y Ga", "tags": "10011110111001011101001010100101101010011100011111101000111000010011101011221221211222222111112112122221121222212121111222111111212221212121112211111111111111111111", "positions_angstrom": [[7.666, 3.965, 14.234], [10.06, 7.42, 6.347], [2.42, 7.739, 7.485], [3.714, 8.048, 9.791], [6.156, 7.506, 17.77], [0.874, 3.493, 9.566], [5.892, 8.043, 11.438], [6.4, 3.985, 6.893], [5.691, 0.144, 10.811], [2.324, 1.518, 12.038], [6.652, 10.081, 14.748], [7.18, 6.887, 6.041], [9.618, 8.591, 7.399], [3.925, 1.423, 12.329], [2.889, 2.609, 8.41], [0.664, 9.347, 9.849], [1.969, 4.122, 10.66], [7.363, 4.67, 9.662], [6.654, 5.325, 5.951], [1.286, 5.467, 11.132], [2.307, 5.9, 5.69], [6.117, 7.909, 5.31], [4.294, 7.963, 11.317], [0.992, 3.598, 6.884], [3.565, 4.228, 10.155], [8.722, 7.001, 5.481], [8.607, 4.128, 10.73], [6.251, 1.048, 8.457], [8.091, 9.01, 7.764], [7.131, 6.187, 9.935], [3.432, 8.661, 8.336], [2.054, 0.835, 10.607], [1.471, 0.783, 13.213], [0.709, 1.144, 8.331], [7.847, 1.478, 10.667], [4.889, 4.062, 7.463], [7.517, 2.951, 11.273], [2.571, 5.163, 8.164], [4.986, 8.916, 5.935], [8.196, 7.506, 12.941], [1.54, 0.104, 9.287], [8.795, 9.893, 17.253], [0.806, 8.001, 5.443], [0.138, 6.085, 7.108], [6.625, 2.439, 6.312], [3.816, 9.355, 12.058], [6.282, 0.486, 16.075], [7.308, 3.139, 12.855], [9.614, 9.822, 12.031], [6.317, 3.593, 10.362], [1.564, 4.637, 15.019], [2.778, 10.134, 8.328], [10.422, 8.719, 11.145], [1.266, 2.675, 8.218], [3.678, 4.028, 8.53], [6.469, 0.862, 6.832], [2.812, 8.137, 14.582], [4.828, 0.102, 12.187], [9.37, 7.553, 10.625], [7.447, 4.266, 8.093], [7.717, 10.283, 6.776], [4.834, 8.659, 7.541], [3.55, 8.438, 5.248], [6.898, 0.436, 9.813], [1.484, 5.181, 6.938], [7.299, 7.582, 7.526], [1.956, 3.08, 11.92], [7.74, 9.577, 9.305], [6.531, 5.038, 14.863], [5.354, 0.035, 5.908], [0.758, 7.874, 12.283], [2.321, 7.546, 5.871], [4.876, 1.304, 19.126], [7.654, 4.166, 20.06], [3.602, 4.342, 23.7], [6.047, 7.837, 23.748], [6.001, 6.262, 18.889], [6.367, 6.085, 21.936], [7.484, 0.837, 22.216], [1.577, 7.327, 17.222], [3.646, 6.082, 21.74], [4.933, 3.904, 19.818], [3.224, 5.352, 17.991], [8.901, 9.584, 21.739], [7.484, 4.336, 22.222], [8.855, 7.837, 23.697], [3.601, 0.838, 23.691], [2.235, 7.834, 22.218], [6.042, 0.832, 23.741], [1.12, 0.614, 18.34], [7.48, 6.905, 16.997], [8.254, 10.478, 14.548], [8.542, 1.314, 16.442], [10.078, 4.558, 19.312], [8.848, 0.839, 23.692], [0.297, 9.365, 18.83], [1.513, 1.307, 15.094], [10.149, 6.084, 23.325], [0.803, 4.808, 16.482], [2.235, 4.336, 22.222], [4.9, 9.582, 23.32], [6.366, 2.587, 21.934], [1.121, 9.585, 21.938], [8.451, 6.035, 19.443], [0.017, 1.483, 16.61], [6.046, 4.332, 23.752], [3.156, 4.793, 15.182], [8.894, 2.59, 21.74], [4.898, 6.083, 23.328], [2.232, 0.837, 22.22], [3.645, 2.593, 21.741], [1.126, 5.518, 18.205], [7.487, 7.834, 22.221], [3.295, 2.66, 19.603], [1.116, 6.084, 21.931], [10.206, 1.364, 19.465], [6.572, 8.476, 14.927], [9.49, 7.989, 15.142], [6.431, 2.635, 19.194], [8.853, 4.342, 23.698], [3.648, 9.582, 21.735], [1.115, 2.585, 21.93], [2.403, 0.826, 20.061], [7.944, 7.785, 20.141], [6.205, 8.931, 18.507], [2.309, 4.427, 20.08], [3.023, 8.386, 16.432], [7.36, 0.998, 20.14], [10.148, 9.584, 23.327], [4.112, 5.854, 19.69], [0.797, 7.832, 23.748], [0.791, 0.837, 23.749], [4.897, 2.585, 23.326], [3.665, 9.976, 17.575], [0.796, 4.333, 23.748], [3.324, 7.703, 19.812], [3.604, 7.836, 23.69], [10.318, 8.489, 17.013], [10.146, 2.585, 23.324], [7.736, 6.84, 14.885], [2.601, 2.106, 17.789], [4.513, 1.246, 16.902], [6.371, 9.583, 21.928], [8.894, 6.087, 21.739], [1.102, 5.77, 13.922], [5.488, 3.012, 17.297], [8.605, 9.822, 19.458], [3.444, 1.307, 15.312], [8.148, 2.425, 18.096], [4.815, 7.314, 16.823], [9.894, 6.822, 18.276], [3.634, 6.757, 12.13], [4.784, 4.954, 16.38], [8.782, 5.124, 13.96], [5.82, 0.048, 13.462], [1.307, 9.835, 16.369], [8.08, 2.844, 15.278], [7.547, 7.56, 11.056], [9.31, 2.918, 19.721], [1.147, 3.144, 14.605], [4.408, 9.616, 19.636], [9.128, 9.094, 13.605], [10.044, 5.835, 12.17], [2.231, 7.11, 13.193]]}, "structure_after_r2SCAN": {"cell_angstrom": [10.5, 10.5, 29.0], "elements": "Si Si O O Si O O Si O Si Si Si O O O O Si Si O O O O Si O O O O O Si O Si O O O O O Si O Si O Si O O O O O O O O O Si O Si Si Si Si O Si O O O O O Si Si O O O O O O Si O O O O O O Hf O O O O O Hf O O Hf O Hf O O Hf O O O Hf Hf O Hf Hf O O Hf O O O O Hf Hf O Hf Hf Hf O O O O Hf O O O O O O O Hf O Hf Hf O O Hf O O O O Hf Hf Hf O Hf O O O O Y O O O O O Y O O O O Ga Ga O Y Ga Y Ga", "tags": "10011110111001011101001010100101101010011100011111101000111000010011101011221221211222222111112112122221121222212121111222111111212221212121112211111111111111111111", "positions_angstrom": [[7.7, 3.835, 14.158], [10.06, 7.42, 6.347], [2.42, 7.739, 7.485], [3.703, 8.037, 9.78], [6.114, 7.293, 17.602], [0.888, 3.504, 9.57], [5.924, 8.147, 11.335], [6.4, 3.985, 6.893], [5.72, 0.236, 10.819], [2.317, 1.489, 12.011], [6.662, 9.947, 14.66], [7.18, 6.887, 6.041], [9.618, 8.591, 7.399], [3.913, 1.421, 12.323], [2.889, 2.609, 8.41], [0.671, 9.327, 9.815], [2.002, 4.104, 10.665], [7.339, 4.64, 9.657], [6.654, 5.325, 5.951], [1.373, 5.478, 11.147], [2.307, 5.9, 5.69], [6.117, 7.909, 5.31], [4.329, 7.973, 11.285], [0.992, 3.598, 6.884], [3.589, 4.21, 10.153], [8.722, 7.001, 5.481], [8.617, 4.11, 10.688], [6.251, 1.048, 8.457], [8.091, 9.01, 7.764], [7.043, 6.137, 9.956], [3.432, 8.661, 8.336], [2.071, 0.842, 10.566], [1.452, 0.683, 13.128], [0.709, 1.144, 8.331], [7.946, 1.446, 10.573], [4.889, 4.062, 7.463], [7.568, 2.885, 11.209], [2.571, 5.163, 8.164], [4.986, 8.916, 5.935], [8.182, 7.378, 12.836], [1.535, 0.095, 9.271], [8.796, 9.702, 17.103], [0.806, 8.001, 5.443], [0.138, 6.085, 7.108], [6.625, 2.439, 6.312], [3.821, 9.356, 12.018], [6.3, 0.328, 16.002], [7.354, 3.006, 12.788], [9.567, 9.722, 11.956], [6.337, 3.522, 10.343], [1.515, 4.479, 14.881], [2.778, 10.134, 8.328], [10.412, 8.649, 11.071], [1.266, 2.675, 8.218], [3.678, 4.028, 8.53], [6.469, 0.862, 6.832], [2.742, 7.917, 14.46], [4.822, 0.107, 12.16], [9.363, 7.492, 10.518], [7.447, 4.266, 8.093], [7.717, 10.283, 6.776], [4.834, 8.659, 7.541], [3.55, 8.438, 5.248], [6.919, 0.429, 9.794], [1.484, 5.181, 6.938], [7.299, 7.582, 7.526], [1.946, 3.055, 11.912], [7.733, 9.554, 9.301], [6.536, 4.881, 14.754], [5.354, 0.035, 5.908], [0.722, 7.8, 12.222], [2.321, 7.546, 5.871], [4.77, 1.109, 18.972], [7.554, 3.966, 19.888], [3.471, 4.118, 23.512], [5.916, 7.612, 23.56], [5.947, 6.019, 18.686], [6.236, 5.86, 21.748], [7.353, 0.612, 22.028], [1.553, 7.111, 17.108], [3.515, 5.857, 21.552], [4.839, 3.689, 19.7], [3.188, 5.113, 17.828], [8.77, 9.36, 21.551], [7.354, 4.111, 22.034], [8.724, 7.613, 23.509], [3.47, 0.613, 23.503], [2.104, 7.609, 22.03], [5.911, 0.608, 23.553], [1.012, 0.393, 18.205], [7.488, 6.719, 16.889], [8.259, 10.338, 14.448], [8.519, 1.136, 16.316], [9.98, 4.331, 19.119], [8.718, 0.614, 23.504], [0.238, 9.135, 18.722], [1.507, 1.135, 15.021], [10.018, 5.86, 23.137], [0.738, 4.641, 16.335], [2.105, 4.112, 22.034], [4.769, 9.358, 23.131], [6.235, 2.362, 21.746], [0.99, 9.361, 21.75], [8.349, 5.825, 19.211], [-0.024, 1.302, 16.492], [5.915, 4.107, 23.563], [3.107, 4.65, 15.022], [8.763, 2.366, 21.552], [4.767, 5.859, 23.139], [2.101, 0.612, 22.032], [3.514, 2.368, 21.553], [1.065, 5.306, 18.069], [7.356, 7.61, 22.033], [3.199, 2.452, 19.406], [0.986, 5.86, 21.743], [10.077, 1.125, 19.319], [6.57, 8.345, 14.822], [9.478, 7.815, 15.025], [6.339, 2.426, 19.056], [8.722, 4.118, 23.509], [3.518, 9.358, 21.547], [0.984, 2.361, 21.742], [2.29, 0.632, 19.888], [7.846, 7.546, 19.963], [6.17, 8.711, 18.346], [2.196, 4.215, 19.883], [2.989, 8.161, 16.292], [7.218, 0.74, 19.962], [10.017, 9.36, 23.139], [4.067, 5.63, 19.516], [0.666, 7.608, 23.559], [0.66, 0.612, 23.561], [4.766, 2.361, 23.138], [3.704, 9.745, 17.393], [0.665, 4.108, 23.56], [3.333, 7.491, 19.572], [3.474, 7.611, 23.502], [10.305, 8.27, 16.902], [10.016, 2.361, 23.136], [7.716, 6.697, 14.764], [2.513, 1.858, 17.6], [4.48, 1.031, 16.752], [6.24, 9.359, 21.74], [8.764, 5.862, 21.551], [1.045, 5.618, 13.801], [5.404, 2.824, 17.176], [8.5, 9.586, 19.279], [3.448, 1.127, 15.154], [8.056, 2.221, 17.967], [4.806, 7.092, 16.623], [9.855, 6.616, 18.151], [3.746, 6.723, 12.089], [4.746, 4.744, 16.204], [8.8, 5.002, 13.869], [5.805, -0.008, 13.433], [1.286, 9.639, 16.275], [8.113, 2.721, 15.207], [7.544, 7.54, 10.98], [9.219, 2.704, 19.542], [1.136, 2.963, 14.517], [4.39, 9.418, 19.475], [9.142, 8.944, 13.52], [10.005, 5.742, 12.058], [2.211, 6.912, 13.012]]}, "run_times": ["melt and quench of 2 cells with the learned potential PET-MAD, 64 runs (164 atoms): 1,965 to 5,488 s each on 4 vCPUs (AMD EPYC, Intel Xeon).", "r²SCAN relaxation, 127 runs (164 atoms): 103 to 983 s each on 16 vCPUs (AMD EPYC, Intel Xeon).", "HSE06 single point, 4 runs (164 atoms): 441 to 606 s each on 16 vCPUs (AMD EPYC)."]}